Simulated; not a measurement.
{"formula": "AgBiOSe", "space_group": "Pca2_1", "property": "refractive index and optical absorption", "method": {"name": "r²SCAN by independent particles, moved to HSE06's gap, without excitons, local fields, phonons or spin–orbit coupling", "program": "dft", "known_error": "In our tests on 54 crystals with direct gaps over 1.2 eV, it missed the refractive index measured below the gap by 3% on average, while Abbe numbers were about a quarter too high, and absorption near the edge was often only half the measured."}, "notes": ["If p, d or f levels of Bi form a band edge, spin–orbit coupling mixes them, which can shrink the spread between polarisations.", "The onsets share the error of HSE06's gap. In our tests on 56 compounds of Tl, Pb or Bi, HSE06 without spin–orbit coupling missed the measured gap by 0.5 eV on average, and was usually too wide.", "Coordinates of k are in the reciprocal axes of the conventional cell.", "The remaining notes are on the crystal's structure and ground state.", "r²SCAN puts Cu's and Ag's filled d levels too high, so such a compound's gap is typically 0.6 to 1.1 eV too narrow, and can close.", "With spin–orbit coupling a gap in r²SCAN is usually too narrow, so it needn't be nearer the real one than the gap without."], "caution": "Some of these results are doubtful; see the notes after them.", "structure": {"cell": {"a": 5.642, "b": 9.696, "c": 5.618}, "sites": [["Ag", "4a", 0.1831, 0.0144, 0], ["Bi", "4a", 0.0019, 0.3726, 0.2218], ["O", "4a", 0.2487, 0.5001, 0.9624], ["Se", "4a", 0.0004, 0.7953, 0.205]], "relaxed_in": "r²SCAN", "starting_structure": "a calculated one from the Open Quantum Materials Database"}, "values": {"refractive_index_at_long_wavelengths": 3.15, "electronic_permittivity": 9.91, "refractive_index_at_589_nm": 3.78, "refractive_index_at_589_nm_by_polarisation": {"along a": 3.89, "along b": 3.58, "along c": 3.87}, "birefringence_at_long_wavelengths": 0.095, "birefringence_at_589_nm": 0.303, "abbe_number": null, "onset_of_direct_absorption_at_1_per_μm_eV": 1.82, "onset_above_band_gap_eV": 0.4, "onset_of_direct_absorption_at_10_per_μm_eV": 2.34, "direct_absorption_at_589_nm_per_μm": 2.8, "efficiency_of_an_ideal_solar_cell_0.5_μm_thick_by_direct_absorption_percent": 19.4}, "ground_state": {"method": "r²SCAN", "program": "dft", "energy_above_hull_meV_per_atom": 0, "magnetic_order": "none"}, "notes_on_the_results": {"notes": ["Every transition is moved up by 0.42 eV, which makes the least direct gap 1.71 eV, as in HSE06. The band gap in HSE06 is 1.42 eV, and without phonons nothing is absorbed between the two.", "The transition across r²SCAN's least direct gap, at the zone-boundary point k = (0, 0.5, 0), is allowed: its Kane energy 2|p|²/m is 1.48 eV, as a mean over polarisations (4.5 along a, 0.00 along b and 0.00 along c). Another strong transition lies only 0.08 eV higher, and isn't counted.", "Some polarisation reaches 1 per μm at 1.75 eV, and at 2.30 eV all of them do, a spread of 0.55 eV. By axis, it is first reached at 1.75 eV along a, 2.30 eV along b and 1.82 eV along c.", "Up to 9 eV, the mean ε₂, smoothed by 0.1 eV, has peaks of 9.1 at 2.8 eV, 13 at 3.8 eV and 14 at 5.0 eV.", "Light of 589 nm lies above the direct gap, so the index there is the real part of a complex one, which we haven't tested and which can change fast with the wavelength. The mean index rises by 0.5498 from 656 to 486 nm, for an Abbe number of 5.1, which doesn't count, since the crystal absorbs at or near those wavelengths.", "Sunlight (AM1.5G) offers 31.9 mA/cm² above the band gap of 1.42 eV, of which a film 500 nm thick on a mirror, with no reflection at its front, absorbs 19.0 by direct transitions. With only the radiative loss of a perfect absorber with that gap, a film's efficiency would be 19.4%.", "Spin–orbit coupling, which is left out, narrows the least direct gap by 0.34 eV, and may move the onsets by as much. The absorption at 589 nm could then be much stronger. A solar cell's efficiency could be far from this one.", "The remaining notes are on the crystal's structure and ground state.", "The crystal's relaxation began in space group P2_1 with 16 atoms in the primitive cell, and ended within 0.03 Å of the higher symmetry of space group Pca2_1."]}, "run_times": {"this_property": ["HSE06 single point with band energies (16 atoms, 75 k-points, bands at 9 k-points): 2.1 min on 16 vCPUs (Intel Xeon).", "r²SCAN single point with independent-particle optics (16 atoms, 60 k-points, 30-point k-mesh for the optics, 172 bands, k·p interpolation between the k-points): 3.1 min on 4 vCPUs (Intel Xeon).", "r²SCAN single point with independent-particle optics (16 atoms, 60 k-points, 1 k-point for the optics, 23 empty bands): 92 s on 4 vCPUs (Intel Xeon).", "Together these used 52 vCPU-minutes."]}}